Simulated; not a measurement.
{"formula": "In3S4", "space_group": "Fd-3m", "property": "band gap", "method": {"name": "HSE06, without phonons or spin–orbit coupling, but for the values that name the coupling", "program": "dft", "known_error": "In our tests HSE06 closed several narrow gaps, of up to 0.3 eV, and an optical one of 0.75 eV. A zero can also be false where the real crystal has a lower symmetry."}, "notes": ["The calculation keeps the crystal's symmetry, so it could miss a gap that needs orbitals or charges to order, or atoms to pair.", "The remaining notes are on the crystal's structure and ground state.", "A real form can lie above another if it is made at high pressure or temperature. DFT can also misrank two forms, as r²SCAN puts rutile above anatase, and hcp Co above bcc."], "caution": "The crystal's structure or ground state is in some doubt; see the notes after the results.", "values": {"band_gap_eV": 0.0, "band_gap_with_spin_orbit_eV": 0.0}, "structure": {"origin_choice": 2, "cell": {"a": 11.048}, "sites": [["In", "8a", 0.125, 0.125, 0.125], ["In", "16d", 0.5, 0.5, 0.5], ["S", "32e", 0.2584, 0.2584, 0.2584]], "relaxed_in": "r²SCAN", "starting_structure": "a calculated one from the Materials Project"}, "ground_state": {"method": "r²SCAN", "program": "dft", "energy_above_hull_meV_per_atom": 74, "band_gap_eV": 0.0, "magnetic_order": "none"}, "notes_on_the_results": {"notes": ["When HSE06 is made self-consistent with spin–orbit coupling, there is still no gap.", "The remaining notes are on the crystal's structure and ground state.", "Another structure of this formula, one from Alexandria in space group R-3m, lies 17 meV per atom below the crystal."]}, "run_times": {"this_property": ["HSE06 single point (14 atoms, 4×4×4 k-mesh): 26 s on 16 vCPUs (AMD EPYC).", "r²SCAN+SOC single point with band energies (14 atoms, 5×5×5 k-mesh, with a search for the band edges): 2.4 min on 16 vCPUs (AMD EPYC).", "HSE06+SOC single point (14 atoms, 4×4×4 k-mesh): 5.3 min on 16 vCPUs (AMD EPYC).", "Together these used 2.2 vCPU-hours."]}}